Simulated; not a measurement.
{"material": "amorphous HfSiO₄", "defect": "As in place of O", "method": "These results are calculated by density functional theory, in the hybrid HSE06 unless a key names another functional. The film is modelled by 6 periodic cells, with no surface, which were chosen from 8 for a low energy, a wide gap and few dangling bonds. First the learned potential PET-MAD-S 1.6 quenched them from the melt at about 70 K/ps, with springs to keep hot anions from pairing. r²SCAN then aged each by keeping whichever of over 100 local disturbances lowered it, and r²SCAN+rVV10 relaxed it to zero stress. Plain r²SCAN then relaxed its atoms once more. Each site is a random O atom of a cell. The film only relaxes about the defect, and isn't melted or annealed with it, so an impurity that was there during growth may be bonded otherwise. Our plane-wave PAW DFT code relaxed each charge at fixed volume and spin, first in r²SCAN (500 eV) from distorted starts and from the neighbouring charges' structures, and then in HSE06 (450 eV) from the best of those, at Γ. Spin–orbit coupling and zero-point motion are left out. Charged cells have Kumagai and Oba's correction, and vertical levels that of Gake et al., both in our own code, with the film's dielectric constants from perturbation theory in r²SCAN, at Γ in one to three of its cells.", "known_error": "In our tests, mostly on vacancies, H and main-group guests in oxides and nitrides, a site's thermodynamic level in HSE06 moved by 0.05 eV in VASP at the same structures (root mean square), by 0.2 in a cell four times as large, and by 0.2 with 60% more starts, which moved a mean of six sites by 0.1. Most hardly moved, and a few by 1 eV or more. Those starts moved HSE06's vertical levels by 0.4 eV, and formation energies in both HSE06 and r²SCAN by 0.2, apart from two sites in Si₃N₄. Where we compared them, HSE06's gaps of such cells lay from about 1.5 eV under measured ones (SiO₂ and AlN) to about 1 over (Nb₂O₅), so whether a level near an edge is in a real film's gap isn't settled.", "check_against_measurements": "In HSE06, eleven vertical levels in amorphous oxides were 0.9 eV from measured absorption, photoemission and detrapping energies (root mean square), which misses our bar of 0.6, though an absorption also has the attraction that these leave out. The error in a change was 1.2 eV, against 2.1 for predicting none. HSE06's thermodynamic levels in two silicate glasses failed against redox potentials in melts: under 80% of pairs were in order, and changes were worse than predicting none. A melt compensates each charge and these cells don't, and the errors follow the defect's charge, by about 1 eV for each unit.", "definitions": "A level is the Fermi level at which two relaxed charges are equal in energy, whatever barrier lies between them. A vertical level keeps the atoms of its first charge, and has no attraction between electron and hole. Each method's edges are its own highest filled and lowest empty levels of the same cell with nothing added. They can be tail states, and they and the film's own traps can lie on the miscoordinated atoms that a fast quench leaves. U is the level at which a charge gains an electron less that at which it loses one. It is given only at sites where every carrier is on or beside the defect, so its mean needn't be the difference of the mean levels. A carrier counts as spread if under about half of it lies in a sphere of 15 atoms' volume. So small a cell can't hold a shallow, hydrogen-like state. A state with no unpaired electron is spin-restricted. Each method has its own state of each charge, which is the lowest that it found, except that one with a spread carrier has to be 0.7 eV lower to count, and one with a carrier trapped elsewhere 0.5 eV. Charges that weren't tried can be lower, as the film itself can trap further carriers. A bond is any contact within 0.45 Å of the covalent radii's sum that no third atom bridges at over 80°. Formation energies have the Fermi level at the method's own valence edge, and exchange atoms with black As and O₂ molecules. They leave out what the glass itself gained, where undoing the defect shows a gain.", "charges_tried": ["+1", "0", "−1"], "sites": 6, "levels": [{"charges": "+1/0", "above_valence_edge_in_hse06_ev": {"mean": 3.3, "standard_deviation": 0.58, "sites": 6}, "below_conduction_edge_in_hse06_ev": {"mean": 2.64, "standard_deviation": 0.55, "sites": 6}, "above_valence_edge_by_site_in_hse06_ev": [2.45, 3.15, 4.11, 3.0, 3.37, 3.71], "above_valence_edge_in_r2scan_ev": {"mean": 2.39, "standard_deviation": 0.58, "sites": 6}}, {"charges": "0/−1", "above_valence_edge_in_hse06_ev": {"mean": 3.78, "standard_deviation": 0.51, "sites": 6}, "below_conduction_edge_in_hse06_ev": {"mean": 2.16, "standard_deviation": 0.51, "sites": 6}, "above_valence_edge_by_site_in_hse06_ev": [4.6, 3.84, 4.1, 3.54, 3.21, 3.37], "above_valence_edge_in_r2scan_ev": {"mean": 2.97, "standard_deviation": 0.48, "sites": 6}}, {"charges": "+1/−1", "above_valence_edge_in_hse06_ev": {"mean": 3.54, "standard_deviation": 0.3, "sites": 6}, "below_conduction_edge_in_hse06_ev": {"mean": 2.4, "standard_deviation": 0.27, "sites": 6}, "above_valence_edge_by_site_in_hse06_ev": [3.53, 3.49, 4.1, 3.27, 3.29, 3.54], "above_valence_edge_in_r2scan_ev": {"mean": 2.68, "standard_deviation": 0.3, "sites": 6}}], "vertical_levels": [{"from_charge": "+1", "to_charge": "0", "above_valence_edge_in_hse06_ev": {"mean": 5.24, "standard_deviation": 0.38, "sites": 5}, "below_conduction_edge_in_hse06_ev": {"mean": 0.72, "standard_deviation": 0.33, "sites": 5}, "above_valence_edge_by_site_in_hse06_ev": [4.74, 5.2, 5.81, 5.19, 5.24, null], "notes_on_hse06": ["At 1 of the 6 sites there is no value, as a carrier lay away from the defect, the orbital nearest the gap wasn't the defect's, the changed state wasn't found on it, or a calculation failed. The mean leaves such sites out."]}, {"from_charge": "0", "to_charge": "+1", "above_valence_edge_in_hse06_ev": {"mean": 1.62, "standard_deviation": 0.28, "sites": 6}, "below_conduction_edge_in_hse06_ev": {"mean": 4.32, "standard_deviation": 0.23, "sites": 6}, "above_valence_edge_by_site_in_hse06_ev": [1.33, 1.61, 2.14, 1.48, 1.56, 1.58]}, {"from_charge": "0", "to_charge": "−1", "above_valence_edge_in_hse06_ev": {"mean": 5.09, "standard_deviation": 0.37, "sites": 6}, "below_conduction_edge_in_hse06_ev": {"mean": 0.85, "standard_deviation": 0.35, "sites": 6}, "above_valence_edge_by_site_in_hse06_ev": [5.5, 5.31, 5.37, 4.81, 4.55, 4.98]}, {"from_charge": "−1", "to_charge": "0", "above_valence_edge_in_hse06_ev": {"mean": 2.51, "standard_deviation": 0.67, "sites": 6}, "below_conduction_edge_in_hse06_ev": {"mean": 3.43, "standard_deviation": 0.66, "sites": 6}, "above_valence_edge_by_site_in_hse06_ev": [3.64, 2.49, 2.86, 2.32, 2.05, 1.73]}], "u_by_charge_in_hse06_ev": {"0": {"mean": 0.48, "standard_deviation": 0.91, "sites": 6}}, "states_in_hse06": [{"charge": "+1", "sites_by_where_its_carriers_lie": {"on or beside the defect": 6}, "sites_where_it_is_the_lowest_of_the_charges_tried_somewhere_in_the_gap": 6, "sites_by_unpaired_electrons": {"0": 6}, "sites_with_a_new_bond_between_anions": {"As–O": 6}, "bonds_of_the_added_As": {"Si": {"mean_number": 1.3, "mean_length_angstrom": 2.35}, "O": {"mean_number": 1.0, "mean_length_angstrom": 2.02}, "Hf": {"mean_number": 0.7, "mean_length_angstrom": 2.66}}, "formation_energy_in_r2scan_ev": {"mean": 4.55, "standard_deviation": 0.43, "sites": 6}}, {"charge": "0", "sites_by_where_its_carriers_lie": {"on or beside the defect": 6}, "sites_where_it_is_the_lowest_of_the_charges_tried_somewhere_in_the_gap": 3, "sites_by_unpaired_electrons": {"1": 6}, "sites_by_element_with_most_spin": {"As": 6}, "spin_on_the_added_As_where_the_state_has_unpaired_electrons": {"mean": 0.65, "standard_deviation": 0.08, "sites": 6}, "bonds_of_the_added_As": {"Si": {"mean_number": 1.3, "mean_length_angstrom": 2.27}, "Hf": {"mean_number": 1.0, "mean_length_angstrom": 2.71}}, "formation_energy_in_r2scan_ev": {"mean": 6.94, "standard_deviation": 0.56, "sites": 6}}, {"charge": "−1", "sites_where_it_is_the_lowest_of_the_charges_tried_somewhere_in_the_gap": 6, "sites_by_unpaired_electrons": {"0": 6}, "bonds_of_the_added_As": {"Si": {"mean_number": 1.5, "mean_length_angstrom": 2.24}, "Hf": {"mean_number": 1.3, "mean_length_angstrom": 2.68}}, "formation_energy_in_r2scan_ev": {"mean": 9.91, "standard_deviation": 0.64, "sites": 6}}], "film": {"cells": 6, "atoms_in_a_cell": {"Hf": 18, "O": 72, "Si": 18}, "atoms_of_all_its_cells_by_number_of_bonds_in_r2scan": {"Hf": {"5": 20, "6": 59, "7": 25, "8": 4}, "O": {"2": 219, "3": 196, "4": 17}, "Si": {"4": 107, "5": 1}}, "density_in_r2scan_rvv10_g_per_cm3": 5.42, "static_dielectric_constant_in_r2scan": 9.19, "electronic_dielectric_constant_in_r2scan": 3.09, "gap_in_hse06_ev": 5.94, "gap_in_r2scan_ev": 4.77, "cells_found_to_trap_one_hole_stably_with_nothing_added_in_hse06": "6 of 6", "level_of_that_hole_above_valence_edge_in_hse06_ev": {"mean": 0.82, "standard_deviation": 0.19, "sites": 6}, "cells_found_to_trap_one_electron_stably_with_nothing_added_in_hse06": "6 of 6", "level_of_that_electron_above_valence_edge_in_hse06_ev": {"mean": 5.36, "standard_deviation": 0.13, "sites": 6}}, "run_times": ["a batch of r²SCAN relaxations in our DFT code, 73 runs (108 atoms): 13 to 585 s each on 16 vCPUs (AMD EPYC).", "a batch of HSE06 relaxations in our DFT code, 31 runs (2 to 108 atoms): 22 to 399 s each on 16 vCPUs (AMD EPYC, Intel Xeon).", "a batch of HSE06 single points in our DFT code, 6 runs (108 atoms): 238 to 432 s each on 16 vCPUs (AMD EPYC)."]}